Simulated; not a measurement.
{"material": "amorphous Sn₄₄In₂₉Ga₂₇ oxide", "family": "amorphous oxide semiconductors", "design": {"base": "Sn", "second": "In", "second_percent": 29, "third": "Ga", "third_percent": 27, "fourth": null, "fourth_percent": 0}, "nominal_atomic_percent": {"Ga": 9.93, "In": 10.66, "O": 63.24, "Sn": 16.18}, "method": "One cell of this glass, which learned potentials quenched from the melt and DFT then relaxed. One cell's values scatter about the glass's. Springs kept the hot anions from pairing. So fast a quench leaves more disorder than a real glass has, and the composition may really crystallise or unmix. VASP then calculated the cells in r²SCAN+rVV10 at one k-point, without spin. A cell counts as relaxed if no force is over 0.15 eV/Å. A learned potential proposes how the ions follow a strain or a field, and directions in which it slides are pinned. That can leave one cell's modulus a fifth too high. The moduli are Voigt's averages, an upper bound. Neighbours are counted within 1.32 times the cation's usual distance to its three nearest anions, and their means are over the cations. The mean bond length averages each kind of bond's median. The formation energy is from the elements' crystals and molecules, whose runs had their own cutoff and k-meshes, with no correction. The electrons' responses are plain r²SCAN's. The spectrum is of independent electrons on a finer mesh, with the empty bands raised by HSE06's shift. Tauc's line is fitted where α is 30,000 to 200,000 per cm, and no gap is given where it ends well below the cells' lowest transitions. The index is at 633 nm, from ε∞ in a finite field, with that spectrum's dispersion.", "check_against_measurements": {"summary": "Against measurements on dense films and bulk glasses of oxides and oxynitrides, this method's mean error, and its root-mean-square error in a change, were: density 1% low and 5% (45 cases); Young's modulus 18% low and 21% (29 cases); index 1% high and 3% (34 cases); dielectric constant κ 3% low and 37% (76 cases); Tauc gap 13% low and 23% (31 cases, and 1 with no value). Over amorphous materials of all sorts, they were 1% high and 2% for 50 bond lengths, and 1% high and 13% for 53 coordination numbers. No formation energy or thermal conductivity was compared.", "properties": {"density": {"bar": "met", "least_change_taken_as_resolved": "12%"}, "Young's modulus": {"bar": "missed, with an error in a change of 21% (23% among films), against a bar of 11% and 64% for predicting no change", "least_change_taken_as_resolved": "26%"}, "refractive index": {"bar": "missed, with an error in a change of 4.1% among films, against a bar of 3.5% and 19% for predicting no change", "least_change_taken_as_resolved": "7%"}, "dielectric constant κ": {"bar": "missed, with an error in a change of 37% (45% among films), against a bar of 15% and 90% for predicting no change", "least_change_taken_as_resolved": "57%"}, "mean bond length": {"bar": "missed, with an error in a change of 2.7% among films, against a bar of 2% and 22% for predicting no change", "least_change_taken_as_resolved": "4%"}, "mean coordination number": {"bar": "missed, with an error in a change of 13% (15% among films), against a bar of 10% and 69% for predicting no change", "least_change_taken_as_resolved": "17%"}}}, "atoms_in_the_cell": {"Ga": 10, "In": 12, "O": 65, "Sn": 16}, "density_g_per_cm3": 6.17, "youngs_modulus_gpa": 117.564, "mean_coordination": 5.421, "mean_bond_length_angstrom": 2.044, "formation_energy_ev_per_atom": -1.799, "bulk_modulus_gpa": 102.108, "shear_modulus_gpa": 44.937, "failures": [], "structure_from_the_learned_potential": {"cubic_cell_side_angstrom": 11.066, "positions_angstrom": {"Ga": [[0.903, 0.55, 9.106], [4.332, 4.163, 8.464], [0.787, 3.534, 7.544], [6.631, 2.507, 3.344], [6.968, 6.255, 9.034], [7.063, 0.313, 9.894], [3.816, 4.717, 1.647], [6.615, 3.551, 10.731], [5.708, 7.349, 0.517], [3.026, 9.847, 9.964]], "In": [[2.132, 9.576, 4.355], [0.641, 10.825, 1.415], [9.88, 4.884, 10.227], [8.593, 7.579, 6.098], [3.277, 7.117, 7.263], [3.452, 1.383, 7.104], [9.234, 7.65, 0.496], [0.913, 6.35, 5.057], [8.774, 10.935, 1.209], [1.462, 3.281, 10.679], [2.756, 1.917, 3.092], [5.671, 8.121, 4.473]], "O": [[0.054, 6.553, 0.093], [6.109, 6.066, 4.199], [0.474, 2.32, 9.054], [10.575, 7.779, 5.501], [2.763, 5.748, 5.587], [4.213, 10.954, 10.998], [1.286, 7.64, 8.363], [10.28, 1.305, 1.103], [9.442, 8.619, 7.718], [3.225, 3.984, 3.233], [3.764, 8.4, 3.77], [5.146, 3.638, 0.919], [4.998, 7.903, 6.432], [10.802, 3.936, 0.994], [6.93, 10.372, 0.506], [2.371, 2.02, 1.01], [7.906, 8.048, 4.104], [7.665, 1.124, 8.072], [5.669, 3.414, 4.731], [6.091, 1.797, 10.395], [2.623, 0.261, 8.526], [3.248, 2.02, 5.101], [1.383, 10.618, 10.572], [1.999, 8.234, 5.97], [10.946, 4.91, 6.634], [1.05, 0.776, 3.348], [0.679, 4.779, 9.289], [3.328, 5.786, 8.897], [5.131, 0.153, 6.598], [7.018, 1.187, 4.678], [8.905, 0.05, 10.008], [8.408, 3.621, 11.052], [2.168, 9.732, 2.276], [2.177, 5.072, 0.711], [5.841, 7.387, 9.822], [4.436, 6.4, 1.582], [6.178, 9.958, 3.426], [3.442, 3.074, 9.799], [7.565, 1.638, 1.967], [9.625, 6.338, 2.156], [4.898, 4.98, 6.735], [7.297, 7.13, 1.394], [9.418, 10.766, 3.388], [7.928, 3.393, 6.286], [4.724, 1.3, 2.262], [7.379, 6.291, 7.236], [8.617, 5.537, 4.972], [7.749, 4.097, 2.76], [9.154, 11.048, 5.987], [9.687, 2.47, 3.823], [3.867, 8.971, 8.57], [2.627, 3.441, 7.211], [11.003, 2.365, 6.102], [0.165, 4.789, 3.856], [6.941, 9.833, 8.815], [7.108, 9.331, 6.116], [4.785, 8.774, 1.232], [6.106, 4.596, 9.324], [0.81, 10.482, 5.621], [10.933, 10.59, 8.066], [10.109, 9.37, 1.056], [2.57, 8.072, 10.963], [1.545, 6.969, 2.878], [5.117, 2.581, 7.598], [8.607, 6.437, 9.91]], "Sn": [[0.35, 8.886, 7.025], [5.506, 9.479, 7.524], [10.631, 0.807, 4.776], [7.878, 6.17, 3.111], [3.671, 4.014, 5.328], [1.738, 6.515, 9.96], [4.223, 1.889, 0.142], [9.862, 3.894, 5.26], [6.708, 4.957, 5.839], [5.385, 10.557, 1.692], [7.842, 10.35, 4.522], [6.604, 1.776, 6.554], [8.885, 10.538, 8.031], [9.205, 2.87, 1.826], [0.429, 5.59, 1.981], [3.053, 7.936, 1.899]]}}, "structure_relaxed_by_dft": {"cubic_cell_side_angstrom": 11.051, "positions_angstrom": {"Ga": [[0.887, 0.544, 9.127], [4.316, 4.153, 8.455], [0.781, 3.539, 7.553], [6.529, 2.452, 3.289], [6.954, 6.247, 9.01], [7.059, 0.32, 9.859], [3.811, 4.72, 1.669], [6.607, 3.551, 10.721], [5.694, 7.352, 0.5], [3.017, 9.823, 9.962]], "In": [[2.149, 9.55, 4.371], [0.644, 10.833, 1.442], [9.862, 4.867, 10.208], [8.596, 7.564, 6.087], [3.293, 7.097, 7.249], [3.428, 1.351, 7.091], [9.229, 7.647, 0.485], [0.9, 6.328, 5.063], [8.768, 10.923, 1.184], [1.439, 3.268, 10.693], [2.764, 1.904, 3.102], [5.677, 8.101, 4.459]], "O": [[0.056, 6.544, 0.093], [6.094, 6.041, 4.176], [0.456, 2.316, 9.063], [10.574, 7.788, 5.484], [2.753, 5.735, 5.576], [4.198, 10.951, 11.014], [1.28, 7.645, 8.365], [10.273, 1.323, 1.086], [9.439, 8.6, 7.715], [3.217, 3.977, 3.25], [3.775, 8.395, 3.774], [5.137, 3.633, 0.925], [5.009, 7.876, 6.416], [10.781, 3.933, 0.998], [6.923, 10.349, 0.484], [2.377, 1.999, 1.027], [7.91, 8.025, 4.083], [7.646, 1.118, 8.035], [5.645, 3.394, 4.728], [6.073, 1.8, 10.358], [2.621, 0.26, 8.549], [3.238, 1.995, 5.102], [1.367, 10.582, 10.585], [2.018, 8.233, 5.984], [10.917, 4.922, 6.629], [1.028, 0.824, 3.336], [0.679, 4.774, 9.268], [3.316, 5.777, 8.891], [5.116, 0.133, 6.592], [7.005, 1.173, 4.653], [8.917, 0.064, 9.978], [8.4, 3.604, 11.03], [2.191, 9.755, 2.298], [2.173, 5.055, 0.725], [5.822, 7.402, 9.778], [4.431, 6.404, 1.583], [6.182, 9.939, 3.409], [3.411, 3.072, 9.79], [7.549, 1.611, 1.936], [9.615, 6.328, 2.147], [4.888, 4.985, 6.729], [7.288, 7.115, 1.375], [9.42, 10.76, 3.369], [7.916, 3.391, 6.289], [4.779, 1.338, 2.308], [7.369, 6.28, 7.21], [8.609, 5.523, 4.945], [7.701, 4.079, 2.728], [9.149, 11.024, 5.969], [9.657, 2.472, 3.825], [3.862, 8.96, 8.551], [2.62, 3.43, 7.204], [10.98, 2.367, 6.11], [0.171, 4.765, 3.85], [6.949, 9.804, 8.799], [7.115, 9.318, 6.103], [4.777, 8.779, 1.232], [6.087, 4.59, 9.305], [0.836, 10.487, 5.61], [10.923, 10.592, 8.037], [10.108, 9.36, 1.063], [2.575, 8.061, 10.953], [1.544, 6.972, 2.872], [5.092, 2.565, 7.583], [8.594, 6.426, 9.894]], "Sn": [[0.359, 8.884, 7.023], [5.512, 9.447, 7.513], [10.62, 0.816, 4.771], [7.863, 6.148, 3.085], [3.659, 3.997, 5.336], [1.733, 6.509, 9.946], [4.213, 1.895, 0.132], [9.834, 3.886, 5.261], [6.694, 4.945, 5.816], [5.398, 10.558, 1.689], [7.846, 10.33, 4.5], [6.578, 1.773, 6.521], [8.876, 10.524, 8.008], [9.177, 2.863, 1.833], [0.431, 5.582, 1.982], [3.052, 7.944, 1.906]]}}, "run_times": ["melt and quench on the learned potential PET-MAD-S 1.6 (with VASP's single points, to correct its pressure), 6 runs (98 to 103 atoms): 2,823 to 6,507 s each on 16 vCPUs (AMD EPYC, Intel Xeon).", "r²SCAN+rVV10 relaxation in VASP, 6 runs (98 to 103 atoms): 1,007 to 9,250 s each on 16 vCPUs (AMD EPYC).", "r²SCAN response to a field in VASP, 4 runs (98 atoms): 1,563 to 3,898 s each on 16 vCPUs (AMD EPYC, Intel Xeon).", "r²SCAN+rVV10 force constants in VASP, 4 runs (98 atoms): 1,364 to 2,422 s each on 16 vCPUs (AMD EPYC).", "r²SCAN+rVV10 elastic constants in VASP, 6 runs (98 to 103 atoms): 1,935 to 3,957 s each on 16 vCPUs (AMD EPYC).", "HSE06 levels in VASP, 4 runs (98 atoms): 235 to 472 s each on 16 vCPUs (AMD EPYC).", "r²SCAN optical spectrum in VASP, 4 runs (98 atoms): 1,907 to 2,450 s each on 16 vCPUs (AMD EPYC)."]}